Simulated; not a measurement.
{"formula": "Cs2Sn3Cl8", "space_group": "C2/m", "property": "Bader charges", "method": {"name": "r²SCAN+rVV10, with Bader's analysis of the density", "program": "our DFT code", "known_error": "In our tests on over 100 crystals, our DFT code's and VASP's mean charges of an element differed by 0.01 e in the median, and by about 0.3 e at most, in perchlorates, where our DFT code's match a calculation with all the electrons."}, "notes": ["Sites are numbered by element in the order of the structure's list, and are given only where an element's atoms differ by 0.05 e or more.", "A Bader charge is not an oxidation state: in a salt it's usually smaller, and in an alloy it also counts how the atoms share the space.", "Our own script averages the atoms' charges, and gives any maximum of the density on a bond between two like atoms of a non-metal or metalloid to those atoms.", "The values leave out spin–orbit coupling.", "The remaining notes are on the crystal's structure and ground state.", "The gap of a halide in r²SCAN+rVV10 is typically 25 to 35% too narrow, by our tests."], "caution": "The crystal's structure or ground state is in some doubt; see the notes after the results.", "structure": {"cell": {"a": 16.086, "b": 7.507, "c": 7.803, "beta": 108.59}, "sites": [["Cs", "4i", 0.2672, 0, 0.7961], ["Sn", "2a", 0, 0, 0], ["Sn", "4h", 0, 0.2318, 0.5], ["Cl", "4i", 0.1293, 0, 0.3494], ["Cl", "4i", 0.3993, 0, 0.5358], ["Cl", "8j", 0.0964, 0.2514, 0.8649]], "relaxed_in": "r²SCAN+rVV10", "starting_structure": "a calculated one from the Alexandria database"}, "values": {"mean_charges_e": {"Cs": 0.88, "Sn": 1.31, "Cl": -0.71}, "charges_of_unlike_sites_e": {"Cl1": -0.75, "Cl2": -0.66, "Cl3": -0.72}, "mean_basin_volumes_Å3": {"Cs": 39.5, "Sn": 22.4, "Cl": 34.3}}, "ground_state": {"method": "r²SCAN+rVV10", "program": "our DFT code", "energy_above_hull_meV_per_atom": 85, "magnetic_order": "none"}, "notes_on_the_results": {"notes": ["The basins leave out 6% of the cell, where the density is under 0.001 electrons per bohr³.", "The remaining notes are on the crystal's structure and ground state.", "The crystal's relaxation moved far from the starting structure."]}, "run_times": {"this_property": ["Our DFT code, r²SCAN+rVV10 single point with Bader charges (13 atoms, 96 k-points): 8 s on 16 vCPUs (AMD EPYC)."]}}